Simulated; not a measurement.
{"material": "amorphous Si₄O₅N₂", "defect": "Pt in place of Si", "method": "These results are calculated by density functional theory, in the hybrid HSE06 unless a key names another functional. The film is modelled by 6 periodic cells, with no surface, which were chosen from 32 for a low energy, a wide gap and few dangling bonds. First learned NEP potentials quenched them from the melt at about 4 K/ps and a chosen density, with springs against gas molecules, and the learned PET-MAD-S 1.6 annealed those. r²SCAN then aged each by keeping whichever of over 100 local disturbances lowered it, and r²SCAN+rVV10 relaxed it to zero stress. Plain r²SCAN then relaxed its atoms once more. Each site is a random Si atom of a cell. The film only relaxes about the defect, and isn't melted or annealed with it, so an impurity that was there during growth may be bonded otherwise. Our plane-wave PAW DFT code relaxed each charge at fixed volume and spin, first in r²SCAN (500 eV) from distorted starts and from the neighbouring charges' structures, and then in HSE06 (450 eV) from the best of those, at the k-point (¼, ¼, ¼), with Γ too for the band edges. Spin–orbit coupling and zero-point motion are left out. Charged cells have Kumagai and Oba's correction, and vertical levels that of Gake et al., both in our own code, with the film's dielectric constants from perturbation theory in r²SCAN, at Γ in one to three of its cells.", "known_error": "In our tests, mostly on vacancies, H and main-group guests in oxides and nitrides, a site's thermodynamic level in HSE06 moved by 0.05 eV in VASP at the same structures (root mean square), by 0.2 in a cell four times as large, and by 0.2 with 60% more starts, which moved a mean of six sites by 0.1. Most hardly moved, and a few by 1 eV or more. Those starts moved HSE06's vertical levels by 0.4 eV, and formation energies in both HSE06 and r²SCAN by 0.2, apart from two sites in Si₃N₄. Where we compared them, HSE06's gaps of such cells lay from about 1.5 eV under measured ones (SiO₂ and AlN) to about 1 over (Nb₂O₅), so whether a level near an edge is in a real film's gap isn't settled.", "check_against_measurements": "We found no measured level of an identified defect in an amorphous nitride. In HSE06, eleven vertical levels in amorphous oxides were 0.9 eV from measured absorption, photoemission and detrapping energies (root mean square), which misses our bar of 0.6, though an absorption also has the attraction that these leave out. The error in a change was 1.2 eV, against 2.1 for predicting none. HSE06's thermodynamic levels in two silicate glasses failed against redox potentials in melts: under 80% of pairs were in order, and changes were worse than predicting none. A melt compensates each charge and these cells don't, and the errors follow the defect's charge, by about 1 eV for each unit.", "warnings": ["Some of these results are doubtful; see the notes after them."], "definitions": "A level is the Fermi level at which two relaxed charges are equal in energy, whatever barrier lies between them. A vertical level keeps the atoms of its first charge, and has no attraction between electron and hole. Each method's edges are its own highest filled and lowest empty levels of the same cell with nothing added. They can be tail states, and they and the film's own traps can lie on the miscoordinated atoms that a fast quench leaves. U is the level at which a charge gains an electron less that at which it loses one. It is given only at sites where every carrier is on or beside the defect, and the spin on the Pt changes in both steps with no bond between anions made or broken, so its mean needn't be the difference of the mean levels. A carrier counts as spread if under about half of it lies in a sphere of 15 atoms' volume. So small a cell can't hold a shallow, hydrogen-like state. A state with no unpaired electron is spin-restricted. Each method has its own state of each charge, which is the lowest that it found, except that one with a spread carrier has to be 0.7 eV lower to count, and one with a carrier trapped elsewhere 0.5 eV. Charges that weren't tried can be lower, as the film itself can trap further carriers. A bond is any contact within 0.45 Å of the covalent radii's sum that no third atom bridges at over 80°. Formation energies have the Fermi level at the method's own valence edge, and exchange atoms with fcc Pt and Si. They leave out what the glass itself gained, where undoing the defect shows a gain. If the Pt held all the change, its formal valence would be the charge plus 4. An atom's spin or share is that in its Voronoi cell.", "charges_tried": ["+1", "0", "−1", "−2"], "charges_left_out_as_too_large_for_the_cell": ["−3", "−4"], "site": "6 of 6", "place_angstrom": [3.13, 1.33, 10.28], "bonds_of_the_Si_that_was_there_in_r2scan": "O at 1.63, O at 1.63, O at 1.64, N at 1.75 Å", "the_host_cells_atoms_by_number_of_bonds_in_r2scan": {"N": {"2": 1, "3": 19}, "O": {"2": 50}, "Si": {"3": 1, "4": 39}}, "structure_before_relaxing_made_from_the_r2scan_host": {"lattice_angstrom": [[11.639, 0.125, -0.219], [0.125, 11.409, -0.137], [-0.219, -0.137, 11.221]], "positions_angstrom": {"N1": [8.12, 10.41, 4.03], "N2": [9.36, 0.56, 6.52], "N3": [5.11, 6.68, 9.82], "N4": [4.92, 9.62, 1.82], "N5": [10.39, 4.58, 4.05], "N6": [7.69, 3.04, 0.42], "N7": [8.94, 5.2, 1.93], "N8": [-0.1, 7.8, 9.24], "N9": [3.77, 2.01, 8.81], "N10": [6.03, 2.82, 7.15], "N11": [2.62, 10.43, 1.35], "N12": [6.72, 1.04, 2.52], "N13": [0.15, 7.5, 0.45], "N14": [10.82, 1.34, 8.37], "N15": [5.14, 2.8, 1.83], "N16": [5.77, 8.65, 4.25], "N17": [9.09, 8.79, 10.3], "N18": [6.52, 9.17, 8.76], "N19": [7.24, 10.09, 6.27], "N20": [10.32, 3.21, 6.05], "O21": [1.63, 0.79, 9.92], "O22": [9.0, 10.52, 8.47], "O23": [10.14, 2.74, 1.54], "O24": [1.78, 6.83, 2.58], "O25": [3.99, 0.15, 11.02], "O26": [11.39, 1.98, 3.76], "O27": [6.8, 8.66, 0.02], "O28": [10.94, 6.97, 2.81], "O29": [6.47, 1.94, 9.36], "O30": [1.51, 8.33, 7.02], "O31": [6.81, 4.61, 9.1], "O32": [7.72, 3.83, 5.15], "O33": [6.71, 7.11, 2.31], "O34": [9.65, 4.24, 10.77], "O35": [1.25, 3.5, 5.06], "O36": [3.26, 4.7, 9.05], "O37": [4.26, 7.05, 2.67], "O38": [3.21, 3.71, 6.64], "O39": [8.88, 7.87, 1.41], "O40": [0.13, 2.66, 10.81], "O41": [3.54, 6.96, 7.78], "O42": [3.2, 2.75, 0.05], "O43": [8.24, 10.43, 1.23], "O44": [1.72, 5.82, 6.23], "O45": [9.09, 5.71, 6.29], "O46": [4.17, 9.08, 10.32], "O47": [1.31, 2.94, 8.44], "O48": [11.62, 4.85, 1.42], "O49": [5.34, 0.11, 7.84], "O50": [7.44, 6.06, 0.03], "O51": [4.67, 9.39, 6.62], "O52": [8.29, 7.85, 5.11], "O53": [3.16, 5.06, 4.18], "O54": [0.12, 10.09, -0.1], "O55": [5.31, 2.63, 4.48], "O56": [4.01, 0.62, 3.23], "O57": [0.45, 9.22, 2.4], "O58": [0.14, 0.42, 1.9], "O59": [3.25, 4.86, 1.61], "O60": [8.62, 7.87, 7.78], "O61": [3.39, 7.6, 5.29], "O62": [9.38, 0.69, 2.84], "O63": [10.71, 7.83, 6.32], "O64": [7.2, 1.27, 5.3], "O65": [5.22, 4.52, -0.13], "O66": [11.38, 10.12, 7.49], "O67": [0.38, 5.12, 10.25], "O68": [3.37, 9.87, 4.19], "O69": [2.34, 6.84, 10.17], "O70": [8.63, 2.96, 8.0], "Si71": [11.46, 4.39, -0.17], "Si72": [0.51, 1.89, 9.44], "Si73": [4.17, 3.78, 0.84], "Si74": [3.1, 5.95, 2.8], "Si75": [10.68, 1.49, 2.4], "Si76": [2.38, 4.53, 5.5], "Si77": [6.56, 2.73, 5.54], "Si78": [10.83, 8.68, 10.42], "Si79": [4.06, 10.2, 0.36], "Si80": [7.97, 6.51, 1.48], "Si81": [9.78, 2.12, 7.2], "Si82": [5.96, 10.03, 7.37], "Si83": [7.32, 9.12, 4.83], "Si84": [7.12, 3.17, 8.47], "Si85": [9.25, 4.4, 5.37], "Si86": [10.52, 5.41, 2.57], "Si87": [3.54, 6.28, 9.24], "Si88": [11.34, 3.29, 4.67], "Si89": [5.46, 8.11, 2.62], "Si90": [0.43, 7.6, 2.13], "Si91": [8.14, 11.36, 5.52], "Si92": [6.05, 5.34, 10.33], "Si93": [9.06, 3.79, 0.85], "Si94": [4.32, 8.9, 5.12], "Si95": [8.29, 9.09, 8.79], "Si96": [2.52, 7.18, 6.57], "Si97": [2.87, 3.36, 8.21], "Si98": [8.32, 9.03, 0.45], "Si99": [0.73, 6.69, 10.3], "Si100": [0.03, 8.41, 7.64], "Si101": [8.13, 11.3, 2.59], "Si102": [9.18, 7.32, 6.36], "Si103": [0.88, 10.41, 1.33], "Si104": [5.59, 8.34, 9.97], "Si105": [10.26, 11.23, 7.73], "Si106": [6.69, 2.3, 1.39], "Si107": [5.2, 1.7, 3.16], "Si108": [5.31, 1.65, 8.22], "Si109": [3.7, 10.49, 2.74], "Pt110": [3.13, 1.33, 10.28]}}, "gap_in_hse06_ev": 5.7, "gap_in_r2scan_ev": 4.69, "levels": [{"charges": "+1/0", "above_valence_edge_in_hse06_ev": 1.02, "below_conduction_edge_in_hse06_ev": 4.68, "above_valence_edge_in_r2scan_ev": 0.51, "notes_on_hse06": ["Here a carrier lies mainly on the film's atoms beyond the defect's first neighbours at charge +1, in a trap that the film has anyway or that the defect made."]}, {"charges": "0/−1", "above_valence_edge_in_hse06_ev": 2.05, "below_conduction_edge_in_hse06_ev": 3.65, "above_valence_edge_in_r2scan_ev": 1.38}, {"charges": "−1/−2", "above_valence_edge_in_hse06_ev": 3.2, "below_conduction_edge_in_hse06_ev": 2.5, "above_valence_edge_in_r2scan_ev": 2.75}], "vertical_levels": [{"from_charge": "0", "to_charge": "−1", "above_valence_edge_in_hse06_ev": 3.08, "below_conduction_edge_in_hse06_ev": 2.62}, {"from_charge": "−1", "to_charge": "−2", "above_valence_edge_in_hse06_ev": 4.42, "below_conduction_edge_in_hse06_ev": 1.28}, {"from_charge": "−2", "to_charge": "−1", "above_valence_edge_in_hse06_ev": 2.11, "below_conduction_edge_in_hse06_ev": 3.59}], "u_by_charge_in_hse06_ev": {"−1": 1.15}, "states_in_hse06": [{"charge": "+1", "unpaired_electrons": 1, "carriers": "some trapped elsewhere in the film", "lowest_of_the_charges_tried_at_fermi_levels": "below 1.02 eV", "formation_energy_in_r2scan_ev": 9.33, "correction_included_in_hse06_ev": 0.54, "bonds_of_the_added_Pt": "N at 1.82, O at 1.83, O at 1.84 Å", "atoms_with_most_spin": [{"atom": "N6", "spin": 0.81, "from_the_added_atom_angstrom": 4.9, "bonds": "Si at 1.71, Si at 1.73 Å"}, {"atom": "N12", "spin": 0.11, "from_the_added_atom_angstrom": 5.3, "bonds": "Si at 1.72, Si at 1.72, Si at 1.76 Å"}], "other_minima": [{"uncorrected_energy_over_this_in_hse06_ev": 0.05, "unpaired_electrons": 1}, {"uncorrected_energy_over_this_in_hse06_ev": 0.89, "unpaired_electrons": 1, "carriers": "on or beside the defect"}], "unpaired_electrons_tried_in_either_method": [1, 3, 5], "starts": {"HSE06": 4, "r²SCAN": 28}, "largest_force_ev_per_angstrom": 0.019, "relaxed_positions_of_atoms_that_moved_over_0.15_angstrom": {"N2": [9.23, 0.63, 6.51], "N3": [4.96, 6.67, 9.87], "N4": [5.18, 9.61, 2.05], "N6": [7.77, 2.28, 0.47], "N7": [8.84, 4.93, 1.91], "N9": [3.77, 2.14, 8.61], "N11": [2.99, 10.63, 1.37], "N12": [6.88, 0.9, 2.54], "N15": [5.24, 2.53, 1.69], "N16": [5.81, 8.57, 4.43], "O21": [1.42, 0.62, 9.72], "O23": [10.13, 2.5, 1.62], "O24": [1.81, 6.6, 2.38], "O25": [5.22, 0.09, 11.5], "O26": [11.33, 1.86, 3.84], "O27": [6.87, 8.41, 0.0], "O28": [10.98, 6.86, 2.71], "O29": [6.46, 2.15, 9.36], "O31": [6.77, 4.77, 9.0], "O33": [6.76, 7.02, 2.46], "O34": [9.44, 3.87, 10.77], "O35": [1.25, 3.55, 4.89], "O36": [3.13, 4.69, 8.97], "O37": [4.24, 7.2, 2.74], "O38": [3.17, 3.78, 6.51], "O39": [8.9, 7.51, 1.27], "O40": [0.13, 2.7, 10.65], "O41": [3.39, 7.0, 7.83], "O42": [3.03, 2.9, 0.28], "O43": [8.17, 10.09, 1.41], "O46": [4.32, 9.24, 10.47], "O47": [1.24, 2.88, 8.23], "O48": [11.47, 4.75, 1.27], "O49": [5.38, 0.13, 8.01], "O50": [7.17, 5.76, 0.18], "O54": [0.36, 10.11, -0.03], "O55": [5.49, 2.89, 4.33], "O56": [4.32, 0.64, 3.49], "O57": [0.84, 9.11, 2.35], "O58": [0.41, 0.37, 2.03], "O59": [3.71, 4.9, 1.69], "O62": [9.6, 0.27, 2.75], "O64": [7.04, 1.26, 5.28], "O65": [5.18, 4.25, -0.38], "O67": [-0.04, 5.17, 10.1], "O69": [2.17, 6.69, 10.21], "O70": [8.61, 3.1, 7.93], "Si71": [11.25, 4.32, -0.3], "Si72": [0.4, 1.91, 9.27], "Si73": [4.35, 3.69, 0.9], "Si75": [10.79, 1.27, 2.45], "Si78": [10.91, 8.8, 10.47], "Si79": [4.59, 10.31, 0.57], "Si80": [7.88, 6.28, 1.52], "Si84": [7.11, 3.33, 8.39], "Si89": [5.57, 8.08, 2.79], "Si92": [5.9, 5.29, 10.28], "Si93": [8.98, 3.43, 0.92], "Si97": [2.75, 3.46, 8.03], "Si98": [8.36, 8.81, 0.49], "Si99": [0.55, 6.67, 10.25], "Si101": [8.22, 11.11, 2.64], "Si103": [1.21, 10.39, 1.36], "Si106": [6.38, 1.43, 0.98], "Si107": [5.47, 1.74, 3.18], "Si109": [3.94, 10.57, 2.88], "Pt110": [2.95, 1.57, 10.13]}}, {"charge": "0", "unpaired_electrons": 0, "carriers": "on or beside the defect", "lowest_of_the_charges_tried_at_fermi_levels": "above 1.02 eV and below 2.05 eV", "formation_energy_in_r2scan_ev": 9.84, "bonds_of_the_added_Pt": "O at 1.91, O at 1.91, O at 1.96, N at 1.99 Å", "other_minima": [{"uncorrected_energy_over_this_in_hse06_ev": 0.23, "unpaired_electrons": 0}, {"uncorrected_energy_over_this_in_hse06_ev": 0.35, "unpaired_electrons": 2}, {"uncorrected_energy_over_this_in_hse06_ev": 1.1, "unpaired_electrons": 4}], "unpaired_electrons_tried_in_either_method": [0, 2, 4], "starts": {"HSE06": 4, "r²SCAN": 33}, "largest_force_ev_per_angstrom": 0.026, "relaxed_positions_of_atoms_that_moved_over_0.15_angstrom": {"N4": [4.95, 9.46, 1.99], "N9": [3.61, 2.07, 8.47], "N11": [2.68, 10.33, 1.46], "N16": [5.78, 8.55, 4.37], "O21": [1.6, 0.77, 9.48], "O25": [4.3, 0.08, 11.58], "O29": [6.27, 2.05, 9.3], "O37": [4.34, 6.87, 2.72], "O38": [3.16, 3.92, 6.61], "O44": [1.58, 5.9, 6.11], "O47": [1.18, 3.12, 8.33], "O53": [3.03, 5.02, 4.1], "O62": [9.44, 0.55, 2.76], "Si72": [0.5, 1.99, 9.31], "Si79": [4.18, 10.09, 0.55], "Si89": [5.5, 7.98, 2.75], "Si97": [2.75, 3.48, 8.12], "Si108": [5.21, 1.72, 8.08], "Pt110": [3.37, 1.03, 10.15]}}, {"charge": "−1", "unpaired_electrons": 1, "carriers": "on or beside the defect", "lowest_of_the_charges_tried_at_fermi_levels": "above 2.05 eV and below 3.20 eV", "formation_energy_in_r2scan_ev": 11.23, "correction_included_in_hse06_ev": 0.15, "bonds_of_the_added_Pt": "O at 1.91, N at 2.03, O at 2.11, O at 2.24 Å", "atoms_with_most_spin": [{"atom": "Pt110", "spin": 0.59}, {"atom": "O42", "spin": 0.27, "from_the_added_atom_angstrom": 2.1, "bonds": "Si at 1.60, Pt at 2.11 Å"}], "other_minima": [{"uncorrected_energy_over_this_in_hse06_ev": 0.55, "unpaired_electrons": 3}], "unpaired_electrons_tried_in_either_method": [1, 3], "starts": {"HSE06": 3, "r²SCAN": 25}, "largest_force_ev_per_angstrom": 0.012, "relaxed_positions_of_atoms_that_moved_over_0.15_angstrom": {"N4": [5.07, 9.62, 1.96], "N6": [7.61, 2.6, 0.49], "N7": [8.84, 5.05, 1.89], "N11": [2.9, 10.7, 1.26], "N12": [6.68, 0.88, 2.53], "N15": [5.07, 2.59, 1.73], "O21": [1.44, 0.68, 9.66], "O24": [1.77, 6.68, 2.57], "O25": [5.04, 0.27, 11.44], "O34": [9.45, 4.03, 10.77], "O39": [8.87, 7.72, 1.37], "O42": [2.99, 2.95, 0.04], "O46": [4.33, 9.28, 10.39], "O48": [11.5, 4.83, 1.32], "O54": [0.3, 10.1, -0.1], "O55": [5.39, 2.78, 4.39], "O56": [4.13, 0.63, 3.48], "O57": [0.79, 9.16, 2.32], "O59": [3.45, 4.86, 1.72], "O62": [9.45, 0.56, 2.85], "O67": [0.05, 5.14, 10.16], "O69": [2.24, 6.68, 10.2], "Si71": [11.26, 4.32, -0.24], "Si79": [4.53, 10.37, 0.48], "Si93": [8.89, 3.52, 0.87], "Si103": [1.11, 10.43, 1.3], "Si106": [6.38, 1.71, 1.03], "Si109": [3.85, 10.57, 2.81], "Pt110": [3.19, 0.93, 10.38]}}, {"charge": "−2", "unpaired_electrons": 0, "carriers": "on or beside the defect", "lowest_of_the_charges_tried_at_fermi_levels": "above 3.20 eV", "formation_energy_in_r2scan_ev": 13.97, "correction_included_in_hse06_ev": 1.0, "bonds_of_the_added_Pt": "O at 1.98, N at 2.01, O at 2.04, O at 2.29 Å", "other_minima": [{"uncorrected_energy_over_this_in_hse06_ev": 0.11, "unpaired_electrons": 0}, {"uncorrected_energy_over_this_in_hse06_ev": 0.63, "unpaired_electrons": 2}], "unpaired_electrons_tried_in_either_method": [0, 2], "starts": {"HSE06": 3, "r²SCAN": 28}, "largest_force_ev_per_angstrom": 0.026, "relaxed_positions_of_atoms_that_moved_over_0.15_angstrom": {"N1": [8.24, 10.37, 4.18], "N3": [4.9, 6.58, 9.85], "N4": [5.17, 9.61, 2.02], "N6": [7.67, 2.31, 0.43], "N7": [8.76, 4.86, 1.91], "N8": [-0.08, 7.96, 9.2], "N9": [3.67, 2.03, 8.28], "N11": [2.96, 10.56, 1.37], "N12": [6.77, 0.76, 2.57], "N15": [5.21, 2.5, 1.75], "N16": [5.86, 8.62, 4.42], "O21": [1.69, 0.94, 9.82], "O23": [10.18, 2.53, 1.53], "O24": [1.83, 6.61, 2.27], "O25": [5.22, 0.07, 11.52], "O26": [11.2, 1.86, 3.82], "O27": [6.86, 8.3, -0.04], "O28": [10.96, 6.87, 2.67], "O29": [6.35, 2.04, 9.28], "O30": [1.41, 8.44, 6.78], "O33": [6.77, 7.06, 2.48], "O34": [9.33, 3.93, 10.76], "O35": [1.14, 3.59, 4.79], "O36": [3.21, 4.74, 8.66], "O37": [4.2, 7.31, 2.86], "O38": [3.12, 3.74, 6.35], "O39": [8.83, 7.28, 1.08], "O40": [0.05, 2.79, 10.6], "O41": [3.24, 7.2, 7.93], "O42": [2.71, 2.97, 0.83], "O43": [8.16, 9.85, 1.54], "O46": [4.33, 9.19, 10.48], "O47": [1.17, 3.03, 8.14], "O48": [11.39, 4.84, 1.21], "O50": [6.76, 5.54, 0.4], "O54": [0.34, 10.13, -0.06], "O55": [5.45, 2.76, 4.37], "O56": [4.22, 0.58, 3.53], "O57": [0.8, 9.1, 2.32], "O58": [0.39, 0.34, 2.05], "O59": [4.03, 5.07, 1.74], "O61": [3.49, 7.56, 5.41], "O62": [9.53, 0.27, 2.56], "O65": [4.83, 4.02, -0.44], "O66": [11.41, 10.25, 7.4], "O67": [-0.25, 5.24, 10.03], "O69": [2.1, 6.52, 10.2], "Si71": [11.13, 4.35, -0.35], "Si72": [0.58, 1.98, 9.3], "Si73": [4.14, 3.6, 1.08], "Si74": [3.25, 6.03, 2.74], "Si75": [10.74, 1.29, 2.37], "Si76": [2.26, 4.6, 5.33], "Si78": [10.91, 8.82, 10.44], "Si79": [4.59, 10.34, 0.54], "Si80": [7.74, 6.14, 1.51], "Si83": [7.39, 9.12, 4.97], "Si86": [10.37, 5.33, 2.42], "Si87": [3.34, 6.23, 9.2], "Si89": [5.58, 8.12, 2.79], "Si90": [0.5, 7.5, 2.02], "Si92": [5.68, 5.08, 10.33], "Si93": [8.86, 3.33, 0.86], "Si97": [2.77, 3.36, 7.9], "Si98": [8.34, 8.68, 0.48], "Si99": [0.49, 6.65, 10.21], "Si101": [8.18, 11.07, 2.63], "Si103": [1.2, 10.4, 1.34], "Si106": [6.4, 1.47, 1.0], "Si107": [5.41, 1.63, 3.19], "Si108": [5.26, 1.7, 8.08], "Si109": [3.9, 10.51, 2.86], "Pt110": [3.14, 2.22, 10.21]}}], "notes_on_the_results": {"warnings": ["HSE06 often shares a hole between two O in silica, as at five of our six sites of Al there, where spin resonance finds it on one."]}}